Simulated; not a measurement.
{"formula": "La3TaO7", "space_group": "Cmcm", "property": "large polarons", "method": {"name": "r²SCAN, by Fröhlich's model and Feynman's solution of it, from the band masses, the Born charges and the vibrations at Γ", "program": "dft", "known_error": "In our tests on six simple semiconductors and halides, the electrons' coupling lay within 20% of the value that follows from measurements in five (listed by Devreese, arXiv:cond-mat/0004497) and was half of it in CuCl (whose measured phonon we took from memory), and holes, edges of d or f bands and compounds of Pb, Bi or Po weren't tested."}, "notes": ["The values leave out spin–orbit coupling.", "The remaining notes are on the crystal's structure and ground state.", "In a wide-gap oxide of Ti, V, Nb, Ta, Mo or W, the gap in r²SCAN is typically 0 to 15% below the measured edge of absorption, by our tests."], "caution": "Some of these results are doubtful; see the notes after them.", "values": {"electron_frohlich_coupling": null, "electron_polaron_binding_meV": null, "electron_polaron_mass_m_e": null, "hole_frohlich_coupling": null, "hole_polaron_binding_meV": null, "hole_polaron_mass_m_e": null, "mean_longitudinal_polar_phonon_meV": null}, "structure": {"cell": {"a": 11.198, "b": 7.58, "c": 7.778}, "sites": [["La", "4a", 0, 0, 0], ["La", "8g", 0.2269, 0.2982, 0.25], ["Ta", "4b", 0, 0.5, 0], ["O", "4c", 0, 0.4375, 0.25], ["O", "8g", 0.1301, 0.0246, 0.25], ["O", "16h", 0.1242, 0.315, 0.533]], "relaxed_in": "r²SCAN", "starting_structure": "a calculated one from the Materials Project"}, "ground_state": {"method": "r²SCAN", "program": "dft", "energy_above_hull_meV_per_atom": 0, "magnetic_order": "none"}, "notes_on_the_results": {"notes": ["A vibration at Γ is imaginary, at 32i cm⁻¹, so the crystal would distort. That vibration's kinetic energy is 87% La and 12% O. The model can't be solved with that vibration. ε∞, which doesn't depend on the vibrations, is 4.48.", "The remaining notes are on the crystal's structure and ground state.", "Learned potentials relaxed some other structures of this formula and put them higher, and DFT didn't calculate them, so one may still be lower."]}, "run_times": {"this_property": ["r²SCAN DFPT Γ-point phonons, permittivity and Born charges with their ground state (22 atoms, 36 k-points, 192-point k-mesh for the field's response in a reduced basis): 6.5 min on 16 vCPUs (AMD EPYC).", "r²SCAN single point with band energies, 2 runs (22 atoms, 36 k-points): 12 s (bands at 91 k-points) and 24 s (bands at 56 k-points) on 16 vCPUs.", "r²SCAN single point with band energies, 3 runs (22 atoms, 36 k-points): from 13 s (bands at 6 k-points) to 14 s (bands at 10 k-points) on 4 vCPUs (AMD EPYC), summing to 41 s.", "Together these used 1.9 vCPU-hours."]}}